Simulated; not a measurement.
{"formula": "Zn2Sn2Sb3P", "space_group": "C2", "property": "band gap under pressure", "method": {"name": "r²SCAN+rVV10, from cells of slightly less and more volume with the shape and atoms relaxed, at 0 K", "program": "dft", "known_error": "In our tests of r²SCAN on nine mostly stiff crystals without moments, the gap's dE/d ln V was on average 1.0 eV from the measured one and its dE/dP 7 meV per GPa, though a soft crystal's error per GPa can be many times that."}, "notes": ["The remaining notes are on the crystal's structure and ground state.", "The ground state's two gaps alone don't show whether spin–orbit coupling has inverted the bands.", "With spin–orbit coupling a gap in r²SCAN+rVV10 is usually too narrow, unless the bands are inverted, so it needn't be nearer the real one than the gap without."], "caution": "Some of these results are doubtful; see the notes after them.", "structure": {"cell": {"a": 13.663, "b": 6.126, "c": 6.108, "beta": 116.38}, "sites": [["Zn", "4c", 0.1148, 0, 0.8399], ["Sn", "4c", 0.1212, 0.4611, 0.3856], ["Sb", "2a", 0, 0.7525, 0], ["Sb", "4c", 0.2494, 0.7282, 0.7824], ["P", "2b", 0, 0.2131, 0.5]], "relaxed_in": "r²SCAN+rVV10", "starting_structure": "a calculated one from the Open Quantum Materials Database"}, "values": {"gap_slope_with_pressure_meV_per_GPa": 77.8, "gap_slope_with_log_volume_eV": -4.3, "least_direct_gap_slope_with_log_volume_eV": -4.3, "hydrostatic_bulk_modulus_GPa": 55.3}, "ground_state": {"method": "r²SCAN+rVV10", "program": "dft", "energy_above_hull_meV_per_atom": 21, "band_gap_eV": 0.31, "band_gap_with_spin_orbit_eV": 0.18, "magnetic_order": "none"}, "notes_on_the_results": {"notes": ["With 1% less and more volume (steps of 0.01 in ln V), and the shape and atoms relaxed, the pressure changes by +0.57 and −0.54 GPa, which is a bulk modulus of 55.3 GPa. Each 1% of volume changes a by 0.34%, b by 0.32% and c by 0.34%, and the angles too.", "The r²SCAN+rVV10 gap changes by +43 meV when squeezed and by −43 meV when stretched, so dE/d ln V is −4.30 eV and dE/dP is 77.8 meV per GPa.", "The gap stays direct, so the least direct gap has nearly the same slope.", "Spin–orbit coupling may invert the bands, and these values, which leave it out, could then be far off.", "The remaining notes are on the crystal's structure and ground state.", "In r²SCAN+rVV10, a gap as narrow as this crystal's is often half the real one, or less."]}, "run_times": {"this_property": ["r²SCAN+rVV10 relaxation in a fixed cell, 7 runs (8 atoms, 200 k-points): from 10 s (1 step) to 21 s (4 steps) on 16 vCPUs (AMD EPYC), summing to 1.8 min.", "r²SCAN+rVV10 single point with band energies, 3 runs (8 atoms, 96 k-points, bands at 58 k-points): 7 to 10 s each on 16 vCPUs (AMD EPYC), summing to 26 s.", "Together these used 36 vCPU-minutes."]}}